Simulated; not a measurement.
{"formula": "ZnAl10O16", "space_group": "R3m", "property": "point defect", "of": {"defect": "interstitial H"}, "method": {"name": "DD-RSH-CAM supercell at one k-point, with the atoms held where r²SCAN left them after a search in PBEsol, and corrected for its size", "program": "VASP 6.6.1, with our DFT code for the band gap and the permittivities, and pydefect 0.10.1 for the correction", "known_error": "Hydrogen's levels were 0.13 eV from measured ones on average in eight semiconductors, though in wide gaps it came out deep where a shallow state is also seen."}, "notes": ["Charges from +1 to −1 were calculated, in a supercell of 81 atoms whose images lie 9.6 Å apart. There, at one mean-value k-point, away from Γ, VASP relaxed eleven defect structures with PBEsol, and then, with r²SCAN, the best at each charge that the defect held. A relaxation stops, often at its first step in the second functional, once it is predicted to gain under 4 meV more in the first or 8 meV in the second, and that gain is counted. One that runs out of steps may have up to 50 meV left. The size correction (after Kumagai and Oba) uses a static permittivity of 8.4 to 8.6 by axis.", "But for a few atoms, the crystal's cell is nearly 2 copies of a smaller one. The smaller cell's bands and phonon branches are folded into this one's zone, so a gap may be direct, or a state or mode lie at Γ, only by that folding.", "Only its likeliest places were calculated, so a lower one may have been missed. Only the nearest neighbours are listed, so longer bonds may be left out.", "In our tests on nine oxides of Zn, Cd or main-group metals, DD-RSH-CAM's gap was always wider than the measured one, by 0.7 eV on average. So this gap may be too wide, and levels may lie nearer one edge or both than is given.", "The remaining notes are on the crystal's structure and ground state.", "The gap in r²SCAN is typically 20 to 30% too narrow, by our tests."], "caution": "Some of these results are doubtful; see the notes after them.", "structure": {"cell": {"a": 5.656, "c": 27.116}, "sites": [["Zn", "3a", 0, 0, 0.0002], ["Al", "3a", 0, 0, 0.1185], ["Al", "3a", 0, 0, 0.3118], ["Al", "3a", 0, 0, 0.5001], ["Al", "3a", 0, 0, 0.6213], ["Al", "9b", 0.1615, 0.8385, 0.8895], ["Al", "9b", 0.1686, 0.8314, 0.3968], ["O", "3a", 0, 0, 0.1874], ["O", "3a", 0, 0, 0.4344], ["O", "3a", 0, 0, 0.6878], ["O", "3a", 0, 0, 0.9273], ["O", "9b", 0.1542, 0.8458, 0.2676], ["O", "9b", 0.165, 0.835, 0.7629], ["O", "9b", 0.166, 0.834, 0.5237], ["O", "9b", 0.1875, 0.8125, 0.0217]], "relaxed_in": "r²SCAN", "starting_structure": "a calculated one from the Materials Project"}, "values": {"host_band_gap_eV": 8.5, "stable_charges": null, "transition_levels": [{"charges": "+1/-1", "above_valence_band_eV": null, "below_conduction_band_eV": null}]}, "ground_state": {"method": "r²SCAN", "program": "our DFT code", "energy_above_hull_meV_per_atom": 29, "magnetic_order": "none"}, "notes_on_the_results": {"notes": ["VASP then ran DD-RSH-CAM on two of the defect's structures and on the perfect cell, with the atoms held. Those are the states that were stable in r²SCAN or might become so, and the hybrid hasn't tested any other charge. The valence-band top is the perfect cell's highest level, moved by r²SCAN's step from its k-point to the true top, and the gap of 8.5 eV is DD-RSH-CAM's by our DFT code. DD-RSH-CAM's share of exact exchange falls from 100% at short range to 33% at long range, which is the inverse of the crystal's electronic permittivity, and is half way between at 0.3 Å.", "As the Fermi level rises through the gap, the defect's charge seems to go from +1 to −1. (+1/−1) isn't settled: at a charge of 0, the search for a trapped electron found only one that has at most a quarter of its orbital on any one atom, and whose depth this method can't give. Whatever that state's energy, the charges +1 and −1 cross 6.46 eV above the valence-band top and 2.04 eV below the conduction-band bottom, so the donor level is at least that deep. The charge of −1 may not be stable at all, since the state at a charge of 0 may lie lower.", "Counting from the valence-band top, the study from r²SCAN's energies, in HSE06's gap of 6.4 eV, has (+1/−1) unsettled at 4.97 eV.", "At a charge of +1, it has 1 O at 1.00 Å. At a charge of −1, it has 2 Al at 1.58 Å."]}, "run_times": {"this_property": ["Our DFT code, r²SCAN DFPT permittivity and Born charges with their ground state (27 atoms, 32 k-points, further k-points of its own for the field's response): 16 s on 16 vCPUs (AMD EPYC).", "Our DFT code, RPA@r²SCAN dielectric matrix at one q-point with its ground state (27 atoms, 4 k-points, 1,045 empty bands, 150 eV screening cutoff): 22 s on 16 vCPUs (AMD EPYC).", "Our DFT code, DD-RSH-CAM single point (27 atoms, 25 k-points): 37 s on 16 vCPUs (AMD EPYC).", "Our DFT code, DD-RSH-CAM's screened stand-in single point with band energies (27 atoms, 25 k-points, bands at 1 k-point): 44 s on 16 vCPUs (AMD EPYC).", "Our DFT code, r²SCAN single point (27 atoms, 32 k-points): 10 s on 4 vCPUs (Intel Xeon Platinum 8488C).", "Our DFT code, HSE06 single point with band energies (27 atoms, 25 k-points, bands at 1 k-point): 41 s on 16 vCPUs (AMD EPYC).", "Our DFT code, r²SCAN single point with band energies (27 atoms, 108 k-points, bands at 4 k-points): 18 s on 4 vCPUs (AMD EPYC).", "Our DFT code, r²SCAN DFPT Γ-point phonons, permittivity and Born charges with their ground state (27 atoms, 32 k-points, further k-points of its own for the field's response): 43 s on 16 vCPUs (AMD EPYC).", "pydefect, finite-size charge corrections, 16 runs: 2 to 4 s each on 4 vCPUs (AMD EPYC), summing to 35 s.", "Its runs, timed or not, include those on the perfect crystal, and the semilocal search for the defect's structures."]}}